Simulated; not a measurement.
{"formula": "CaCrIrO6", "space_group": "P-31c", "property": "Mössbauer parameters", "of": {"nucleus": "193Ir"}, "method": {"name": "r²SCAN", "program": "dft", "known_error": "These runs use the DFT code's usual PAW data, as the ground state did."}, "notes": ["The hyperfine field rests on the calculated magnetic order, leaves out its orbital and dipolar parts, which can be as large, and isn't given as a value. It has hardly been tested at this nucleus, and may be several times off.", "Spin–orbit coupling is left out, which can move the gradients at and beside Ir. In our tests it moved some heavy elements' by next to nothing, and Bi's in Bi₂Se₃ by over half.", "The gradients are those of the magnetic state, whose order, uneven filling of the orbitals or slight distortion can give a site a gradient or an asymmetry that the structure's symmetry forbids.", "The gradient at Ir depends on how its open d shell is filled, which spin–orbit coupling, left out here, can change. In our tests on four salts of Fe with nearly degenerate d orbitals, the splittings were mostly 1.6 to 3 times too large.", "Where the asymmetry is near 1, the signs and Vzz's axis say little.", "The remaining notes are on the crystal's structure and ground state.", "The magnetic orders were compared without spin–orbit coupling, which is strong on Ir, and can change which is lowest.", "r²SCAN can choose the wrong magnetic order, or give one to a crystal that really has none."], "caution": "The crystal's structure or ground state is in some doubt; see the notes after the results.", "values": {"sites": {"Ir": {"isomer_shift_mm_per_s": 0.62, "quadrupole_splitting_mm_per_s": 1.43, "Vzz_1e21_V_per_m2": 8.36, "asymmetry": 0.85, "Vzz_axis": "at 67° to its shortest bond (to O)", "contact_hyperfine_field_T": null}}}, "structure": {"cell": {"a": 5.068, "c": 9.948}, "sites": [["Ca", "2b", 0, 0, 0], ["Cr", "2c", "1/3", "2/3", 0.25], ["Ir", "2d", "2/3", "1/3", 0.25], ["O", "12i", -0.0054, 0.3683, 0.6457]], "relaxed_in": "r²SCAN", "starting_structure": "a calculated one from the Alexandria database"}, "ground_state": {"method": "r²SCAN", "program": "dft", "energy_above_hull_meV_per_atom": 183, "magnetic_order": "antiferromagnetic"}, "notes_on_the_results": {"notes": ["The parameters are for atoms at rest. Velocities are for the γ ray of 73 keV. The splitting has the sign of eQVzz, for the ground level's tabulated quadrupole moment Q of +751 mb (Stone, IAEA, INDC(NDS)-0833, 2021).", "At Ir the calculation gives a contact hyperfine field of size 65.5 T.", "By Löwdin's projections in the DFT code, Ir's d orbitals hold 6.63 electrons, and dxy + dx²−y² − (dxz + dyz)/2 − dz² is −0.04, with z along the axis of Vzz. These counts move charge from anions to cations, so they compare only between sites with like neighbours, and to about 0.03 electron. A positive imbalance makes Vzz more positive, but uneven p orbitals, which aren't counted, often outweigh it.", "The isomer shift is against Ir metal, from the density at the nucleus by a straight line that is fitted to the measured shifts of 7 sites. So few sites make the known error itself unsure, and five of them are complex ions, which we calculated in salts of our own choice.", "The remaining notes are on the crystal's structure and ground state.", "In its magnetic order, a distortion strains the crystal by up to 1.1% and shifts atoms by up to 0.04 Å, which is averaged out in the structure that is given.", "The ground state's band edges weren't searched for again with spin–orbit coupling, so its gap with that may be too wide.", "Without a U, the gap in r²SCAN of a compound with moments on an open d shell can be several times too narrow."]}, "run_times": {"this_property": ["r²SCAN single point with electric field gradients (36 atoms, 90 k-points, spin-polarised): 34 s on 16 vCPUs (Intel Xeon).", "r²SCAN single point (36 atoms, 90 k-points, spin-polarised): 48 s on 16 vCPUs (AMD EPYC).", "Together these used 22 vCPU-minutes."]}}